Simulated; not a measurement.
{"formula": "MgV4O8", "space_group": "C2", "property": "a calculation that gave no result", "of": {"calculation": "a switching path"}, "method": {"name": "a switching path, for the crystal as relaxed in r²SCAN+U (U = 1 eV on V)", "program": "The DFT code for the ground state"}, "notes": ["The remaining notes are on the crystal's structure and ground state.", "The crystal's structure is within 0.1 Å of space group Imm2.", "In our tests on oxides, the gap in r²SCAN with a U missed measured ones by 0.5 eV on average, and was about as often too wide as too narrow.", "r²SCAN+U can choose the wrong magnetic order, or give one to a crystal that really has none."], "caution": "The crystal's structure or ground state is in some doubt; see the notes after the results.", "structure": {"cell": {"a": 8.502, "b": 7.995, "c": 5.974, "beta": 134.23}, "sites": [["Mg", "2a", 0, 0, 0], ["V", "4c", 0.0001, 0.3904, 0.7513], ["V", "4c", 0.2424, 0.1174, 0.7447], ["O", "4c", 0.0023, 0.1365, 0.7278], ["O", "4c", 0.0034, 0.6107, 0.2258], ["O", "4c", 0.2076, 0.3811, 0.2069], ["O", "4c", 0.222, 0.369, 0.7202]], "relaxed_in": "r²SCAN+U (U = 1 eV on V)", "starting_structure": "a calculated one from the Materials Project"}, "ground_state": {"method": "r²SCAN+U", "program": "dft", "energy_above_hull_meV_per_atom": 83, "magnetic_order": "antiferromagnetic"}, "notes_on_the_results": {"notes": ["The polarisation would be the change from a reference, a non-polar structure halfway to the reversed crystal, and each one that DFT was given couldn't be relaxed, or changed too far as it relaxed. The search found only far references, which take a large shear, or a shift of over 1.2 Å for some atom or 0.56 Å as a root mean square. A real crystal may well not switch by so long a route. Of six far references that were found, DFT was given only the one that a learned potential, PET-OMat, chose after relaxing each itself. No value here is the potential's.", "The remaining notes are on the crystal's structure and ground state.", "The crystal's relaxation began in space group P1 with 13 atoms in the primitive cell, and ended within 0.03 Å of the higher symmetry of space group C2.", "Another structure of this formula, one from the Materials Project in space group C2/m, lies 16 meV per atom below the crystal."]}, "run_times": {"this_calculation": ["The learned potential PET-OMat, screening of polarisation-switching paths (26 atoms, 6 paths): 62 s on 4 vCPUs (AMD EPYC).", "r²SCAN+U relaxation, with its SCF unconverged, 2 runs (26 atoms, 64 k-points, spin-polarised): 3.5 min each on 16 vCPUs (Intel Xeon).", "r²SCAN+U relaxation, unconverged (26 atoms, 64 k-points, spin-polarised, 40 steps): 61 min on 32 vCPUs (Intel Xeon).", "r²SCAN+U relaxation, 2 runs (26 atoms, 72 k-points, spin-polarised): 1.8 min (8 steps) and 2.9 min (11 steps) on 16 vCPUs (Intel Xeon).", "r²SCAN+U single point, 2 runs (26 atoms, 140 k-points, spin-polarised): 32 to 33 s each on 16 vCPUs (AMD EPYC).", "r²SCAN+U relaxation, stopped by an error (26 atoms, 64 k-points, spin-polarised, 40 steps): 2.3 h on 32 vCPUs (Intel Xeon).", "Together these used 110 vCPU-hours."]}}